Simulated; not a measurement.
{"formula": "Ba3YRu2O9", "space_group": "P-3m1", "property": "band gap", "method": {"name": "HSE06, without phonons or spin–orbit coupling", "program": "dft", "known_error": "In our tests HSE06 and r²SCAN disagreed on which magnets are half-metals, as on Co₂MnSi and Co₂FeSi, and we have no test of one spin's gap against measurement."}, "notes": ["HSE06 exaggerates a metal's splitting of the spins, and can make a half-metal of one that really has no such gap, or no moments.", "The calculation keeps the crystal's symmetry, so it could miss a gap that needs orbitals or charges to order, or atoms to pair.", "Spin–orbit coupling, which is left out, can open a gap in a partly filled 4d or 5d shell.", "The remaining notes are on the crystal's structure and ground state.", "Without a U, r²SCAN can turn an insulating oxide or halide with moments into a metal.", "r²SCAN can give a metal moments that are too large, or that the real one lacks, and can choose the wrong order."], "caution": "The crystal's structure or ground state is in some doubt; see the notes after the results.", "values": {"band_gap_eV": 0.0, "gap_of_one_spin_eV": 3.39}, "structure": {"cell": {"a": 5.817, "c": 7.165}, "sites": [["Ba", "1a", 0, 0, 0], ["Ba", "2d", "1/3", "2/3", 0.3237], ["Y", "1b", 0, 0, 0.5], ["Ru", "2d", "1/3", "2/3", 0.8386], ["O", "3e", 0.5, 0, 0], ["O", "6i", 0.1768, 0.8232, 0.6822]], "relaxed_in": "r²SCAN", "starting_structure": "a calculated one from the Alexandria database"}, "ground_state": {"method": "r²SCAN", "program": "dft", "energy_above_hull_meV_per_atom": 11, "band_gap_eV": 0.0, "magnetic_order": "ferromagnetic", "kind_of_order_is_decided_in_this_method": false}, "notes_on_the_results": {"notes": ["It is a half-metal in HSE06: the majority spin has a gap of 3.39 eV, with the Fermi level about 1.6 eV above the gap's lower edge.", "In r²SCAN it is a half-metal too.", "The remaining notes are on the crystal's structure and ground state.", "The crystal lies 11 meV per atom above another structure of this formula, one from the Materials Project in space group P6_3/mmc.", "The magnetic order is undecided, since the lowest states are too close to rank with confidence.", "The Ru ions lie on a symmetry axis and, by a rough count from the net moment, may have their d level partly filled, and no run started from a Jahn–Teller distortion that alternates from ion to ion. So r²SCAN could have missed a gap that needs such a distortion, or an order of the orbitals or charges.", "The ground state leaves out spin–orbit coupling, which is strong on Ru, and can change or remove the moments, and with them the order and any gap."]}, "run_times": {"this_property": ["HSE06 single point with band energies, 2 runs (15 atoms, 100 k-points, bands at 7 k-points, spin-polarised): 83 to 94 s each on 16 vCPUs (AMD EPYC).", "PBEsol+U single point, 6 runs (15 atoms, 18 k-points, spin-polarised): 10 to 17 s each on 4 vCPUs (Intel Xeon), summing to 89 s.", "PBEsol+U search for the lowest filling of the orbitals (15 atoms, 18 k-points, spin-polarised, light settings): 64 s on 4 vCPUs (Intel Xeon).", "Together these used 57 vCPU-minutes."]}}